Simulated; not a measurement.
{"formula": "La2Au3Al5", "space_group": "Ibam", "property": "Bader charges", "method": {"name": "r²SCAN, with Bader's analysis of the density", "program": "our DFT code", "known_error": "In our tests on over 100 crystals, our DFT code's and VASP's mean charges of an element differed by 0.01 e in the median, and by about 0.3 e at most, in perchlorates, where our DFT code's match a calculation with all the electrons."}, "notes": ["Sites are numbered by element in the order of the structure's list, and are given only where an element's atoms differ by 0.05 e or more.", "A Bader charge is not an oxidation state: in a salt it's usually smaller, and in an alloy it also counts how the atoms share the space.", "Our own script averages the atoms' charges, and gives any maximum of the density on a bond between two like atoms of a non-metal or metalloid to those atoms.", "Electrons between the atoms, as in an electride, count as an atom's unless the density has a maximum there.", "The values leave out spin–orbit coupling."], "structure": {"cell": {"a": 10.764, "b": 12.318, "c": 6.259}, "sites": [["La", "8j", 0.2418, 0.3711, 0], ["Au", "4a", 0, 0, 0.25], ["Au", "8j", 0.1247, 0.628, 0], ["Al", "4b", 0.5, 0, 0.25], ["Al", "8g", 0, 0.2445, 0.25], ["Al", "8j", 0.1402, 0.1144, 0]], "relaxed_in": "r²SCAN", "starting_structure": "a calculated one from the Open Quantum Materials Database"}, "values": {"mean_charges_e": {"La": 1.52, "Au": -2.69, "Al": 1.0}, "charges_of_unlike_sites_e": {"Au1": -2.12, "Au2": -2.97, "Al1": 1.61, "Al2": 0.81, "Al3": 0.89}, "mean_basin_volumes_Å3": {"La": 22.6, "Au": 33.1, "Al": 12.6}}, "ground_state": {"method": "r²SCAN", "program": "our DFT code", "energy_above_hull_meV_per_atom": 0, "magnetic_order": "none"}, "run_times": {"this_property": ["Our DFT code, r²SCAN single point with Bader charges (20 atoms, 256 k-points): 23 s on 16 vCPUs (AMD EPYC)."]}}